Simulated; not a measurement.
{"step": "AlH3Cl* → AlH2Cl* + H*", "face": "Al₃Sc(111)", "about": "Part of a network of reactions for the thermal atomic layer deposition of Al3Sc on itself. The slab was cut from the crystal at rev-vdW-DF2's lattice (a = 4.094 Å), and is 7.3 Å thick, with its lowest 50% of atoms held and Al and Sc outermost. In rev-vdW-DF2 it had the lowest surface energy of 9 endings of 5 low-index faces that aren't polar, each in its smallest cell, at chemical potentials midway between those of the film's equilibria with its two neighbouring solids. In rev-vdW-DF2's tests of this slab with Cl, CO and an adatom, a finer k-mesh than the energies' moved an energy of adsorption by up to 0.03 eV (2.3%), a wider cell (where the site was the same) by 0.04 eV (2.8%), and more held layers by 0.11 eV (7.6%), where the percentages are of those energies' mean size.", "method": "Plane-wave PAW DFT in our DFT code. rev-vdW-DF2 made the structures and vibrations, from starts that learned potentials proposed, and r²SCAN+rVV10, optB88-vdW and RPBE are single points on those structures. optB88-vdW is close kin to rev-vdW-DF2, so their agreement shows little, and RPBE has no dispersion, so it binds large fragments too weakly. A star marks what is adsorbed. Each fragment is alone in its cell on a clean face, where a film that grows is crowded and rough. Energies are electronic, with no zero-point energy unless they say so. The slab is Al48Sc16, with its lowest 32 atoms held, in a cell of 1.16 nm² by 25 Å, with a dipole correction. Its k-mesh is 2×2 shifted for structures and 3×3 shifted for energies, which are extrapolated from a Gaussian smearing of 0.2 eV. Each energy had a search for lower electronic states. rev-vdW-DF2's also tested for a magnet, and the other methods have spin only where it found one. Wavenumbers are with the slab held still, so by the reduced mass the stretch of a bond to one of its atoms is too low, by up to about half where that atom is much the lighter. Reactants and products are each at their lowest found, and apart, from runs that aren't among those timed here. Atoms count as bonded within 1.22 times the sum of their covalent radii plus 0.1 Å, and hollows of different stacking aren't told apart.", "search": "The learned potential PET-MAD began 18 scans and 40 guesses with the bonds half made, and refined the lowest, which it also tried at 24 other places. Another learned potential climbed from 32 copies of the lowest tops. DFT tried 3 of the lowest paths, and a lower one may exist. Moves between sites and conformers are taken to be faster than the step. One calculator jumped between all these structures, which is the likely cause of any warning on its trajectory's energy.", "known_errors": ["Against 15 barriers of small molecules on Ru, Rh, Ir and NiAl, derived from measurements (three are those of functionals that match molecular beams, one of them RPBE), the mean absolute error was 0.41 eV (46% of the mean size) in rev-vdW-DF2, 0.50 (55%) in r²SCAN+rVV10, 0.35 (39%) in optB88-vdW and 0.16 (18%) in RPBE. On average rev-vdW-DF2 put the 7 from the gas 0.56 eV (77%) too low, the 5 splittings on the surface 0.29 eV (31%) too low and the 3 recombinations 0.28 eV (22%) too high. In rev-vdW-DF2, 29 differences between them of over 0.2 eV (0.87 on average) were 58% off, and 86% had the right sign. So rev-vdW-DF2 missed our pass mark (0.2 eV and 25%, with differences under 50% off and 85% right in sign). RPBE met it. Trends between faces are barely tested. No measured case had a halogen, a precursor or a large ligand, or was on Mo or a silicide.", "In all 26 whole reactions that were checked against tabulated enthalpies (of metal halides, carbonyls and RuO₄), all four methods put the way from the gaseous precursor to the film too far uphill, by a mean 1.6 to 1.9 eV a molecule (47% to 57% of the mean size). Their spread doesn't show this error, and how it's shared among the steps is unknown.", "A random 162 steps were searched again on PET-MAD alone, about three times as hard and from another seed. In rev-vdW-DF2 its top was over 0.1 eV lower (about 14% of a typical barrier) in 24, and that much higher in 11. Only 10 of the lower ones were converged saddles that lead to the products, and those were at most 0.5 eV lower.", "As a test of the program alone, VASP made r²SCAN+rVV10 single points on the same structures for 1099 steps of smaller fragments without spin. Its barriers differed from our DFT code's by a mean 0.004 eV (0.6% of their mean size), and by at most 0.03."], "outcome": "The top is a saddle that was converged on DFT's forces, with a negative curvature along its mode. DFT relaxations from its two sides gave the structures before and after it. Those could stop at 0.05 eV/Å, so either may be a shelf and no true minimum. The saddle's mode hardly changes the reacting Al–H distance, so it's mainly another motion, such as a turn, a slide or an approach to the slab.", "top_above_the_reactants_eV": {"rev-vdW-DF2": 0.0, "r²SCAN+rVV10": -0.11, "optB88-vdW": 0.05, "RPBE": -0.08, "range": "0.16 eV, of values near zero (0.16 eV without RPBE)"}, "reaction_energy_eV": {"rev-vdW-DF2": -0.46, "r²SCAN+rVV10": -0.58, "optB88-vdW": -0.41, "RPBE": -0.5, "range": "0.17 eV, 35% of their mean size (0.17 eV without RPBE)", "signs": "agree"}, "rates": {"about": "By transition-state theory, at kT/h over the highest in free energy of the top and the two sides, with no tunnelling, diffusion or count of equivalent paths. Where two fragments meet, a constant is per site, and is to be multiplied by both coverages. The adsorbate's atoms vibrate harmonically on a rigid slab, with imaginary modes and those under 50 cm⁻¹ raised to that, which understates the entropy of what is loosely bound.", "°C": [200, 300, 400], "forward": {"rev-vdW-DF2_zero_point_change_to_the_top_eV": 0.0, "rev-vdW-DF2_prefactor_over_the_top_at_300_°C_per_s": "5.0e+11", "log10_rate_constant_per_s": {"rev-vdW-DF2": [11.6, 11.6, 11.6], "r²SCAN+rVV10": [12.8, 12.6, 12.5], "optB88-vdW": [11.2, 11.3, 11.3], "RPBE": [12.5, 12.3, 12.2], "range": [1.6, 1.3, 1.2], "range_without_RPBE": [1.6, 1.3, 1.2]}}, "backward": {"rev-vdW-DF2_zero_point_change_to_the_top_eV": 0.01, "rev-vdW-DF2_prefactor_over_the_top_at_300_°C_per_s": "1.7e+12", "log10_rate_constant_per_s": {"rev-vdW-DF2": [7.2, 8.1, 8.7], "r²SCAN+rVV10": [7.1, 8.0, 8.6], "optB88-vdW": [7.3, 8.2, 8.8], "RPBE": [7.6, 8.4, 9.0], "range": [0.5, 0.4, 0.4], "range_without_RPBE": [0.2, 0.2, 0.2]}}}, "in_rev-vdW-DF2": {"apart": {"AlH3Cl*": "Al to 1 Sc; H to 1 Sc; H to 1 Al and 1 Sc", "AlH2Cl*": "Al to 2 Al and 1 Sc; H to 1 Al; H to 1 Sc", "H*": "H to 2 Al and 1 Sc"}, "along_the_path": {"before": {"eV_against_the_top_on_the_structures_mesh": 0.0, "parting_Al1–H5_Å": 1.76, "bonded": "Al to 2 Al and 1 Sc; H to 1 Al (×2); H to 1 Sc"}, "top": {"eV_against_the_top_on_the_structures_mesh": 0.0, "parting_Al1–H5_Å": 1.78, "bonded": "Al to 2 Al and 1 Sc; H to 1 Al (×2); H to 1 Sc"}, "after": {"eV_against_the_top_on_the_structures_mesh": -0.38, "parting_Al1–H5_Å": 3.02, "bonded": "Al to 2 Al and 1 Sc; H to 1 Al; H to 1 Sc; H to 2 Al and 1 Sc"}}, "at_the_top": {"bonds_to_the_slab_Å": {"Al1–Al(s)": [2.72, 2.81], "Al1–Sc(s)": [2.96], "H3–Al(s)": [1.79], "H4–Sc(s)": [2.01], "H5–Al(s)": [1.76]}, "own_bonds_Å": {"Al1–Cl2": 2.12, "Al1–H3": 1.73, "Al1–H4": 1.67, "Al1–H5": 1.78}, "bader_charge_e": -1.13, "bader_charges_e": {"Al1": 2.15, "Cl2": -0.8, "H3": -0.84, "H4": -0.75, "H5": -0.89}, "work_function_eV": {"clean": 4.43, "with_it": 5.06}, "d_band_centre_of_the_bonded_atoms_when_clean_eV": 1.95, "largest_move_of_a_slab_atom_Å": 0.13, "wavenumbers_cm-1": "26 53 109 175 193 390 458 502 576 963 1073 1110 1236 1341 1540", "structure_Å": "Al1 0.00 0.00 2.19; Cl2 0.25 -0.22 4.28; H3 0.19 1.67 1.80; H4 -1.51 -0.60 1.81; H5 1.63 -0.43 1.61; Sc(s) -1.60 -0.74 -0.20; Al(s) 1.29 -0.84 -0.06; Al(s) -0.19 1.82 0.05"}}, "notes": ["In r²SCAN+rVV10, RPBE the top lies below the reactants or the products, so the barrier is only the rise to the higher of those."], "doubts": ["Some of these results are doubtful; see the notes after them."], "notes_on_the_results": {"doubts": ["On a rigid slab the saddle has no imaginary mode, so its lowest one is left out of the rates."]}, "run_times": ["a search for a fragment's poses with the learned potential PET-MAD (69 atoms): 195 s on 16 vCPUs (AMD EPYC).", "a search for a step's saddles with the learned potential PET-MAD (69 atoms): 776 s on 16 vCPUs (AMD EPYC).", "rev-vdW-DF2 search for a saddle and its ends in our DFT code, with the learned potential PET-MAD choosing the steps (69 atoms): 565 s on 16 vCPUs (AMD EPYC).", "rev-vdW-DF2 relaxation of a slab in our DFT code (64 atoms): 17 s on 16 vCPUs (AMD EPYC).", "rev-vdW-DF2 single point on a slab in our DFT code, with a search for lower electronic states, 3 runs (64 to 69 atoms): 14 to 183 s each on 16 vCPUs (AMD EPYC).", "r²SCAN+rVV10 single point on a slab in our DFT code, with a search for lower electronic states, 2 runs (64 to 69 atoms): 59 to 115 s each on 16 vCPUs (AMD EPYC).", "optB88-vdW single point on a slab in our DFT code, with a search for lower electronic states, 2 runs (64 to 69 atoms): 23 to 50 s each on 16 vCPUs (AMD EPYC).", "RPBE single point on a slab in our DFT code, with a search for lower electronic states, 2 runs (64 to 69 atoms): 12 to 30 s each on 16 vCPUs (AMD EPYC).", "searches for saddles and their ends with a learned potential, and not DFT (69 atoms): 19 s on one shared H100.", "rev-vdW-DF2 force constants of an adsorbate by finite differences in our DFT code (69 atoms): 258 s on 16 vCPUs (AMD EPYC)."]}